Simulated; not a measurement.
{"material": "amorphous SiO₂/largely crystalline HfO₂ with an oxide layer of 50% Li and 50% Sn, at 3.6×10¹⁴ cations/cm²", "family": "thinner and thicker dipole layers between amorphous silica and largely crystalline hafnia", "design": {"dopant": "Sn", "codopant": "Li", "share": 50, "cations": 4}, "added_cations_1e14_per_cm2": {"Li": 1.81, "Sn": 1.81}, "method": "Learned potentials made this structure. NEP89 quenched the two films, and PET-MAD relaxed them, and then, with every mass set to 25 u, melted the middle of the stack at 5000 K, held it at 3200 K for 4.5 ps, cooled it to 1400 K in 9 ps and then to 100 K, and relaxed it. r²SCAN at 500 eV (PAW, Γ point, dipole correction) then relaxed it for up to 12 steps, towards 0.12 eV/Å. Atoms tagged 0 stayed where the potentials put them, and those tagged 2 moved as one body. The undoped stacks' and crystalline oxides' values were calculated beforehand in the DFT code, with the same PAW files. A threshold shift is the vacuum step of a blank, which is the same stack with a layer of HfO₂, less this stack's. The blank's layer has as many cations as this one. What HSE06 adds to the blank is taken from a blank with eight. No cell was tested for whether bonds still join the silica to the hafnia.", "check_against_measurements": "At this dose the method failed its check. With La, Al and Y, mean shifts from the blank were 0.165 V off, where predicting no shift gives 0.166, though the three came out in the measured order. From the stack with no layer, which wasn't the check's zero, they were 0.05 V off. The measured values were interpolated or scaled from other doses, and the other elements and quantities are unchecked at this one. No measured shift was compared for Li. No measured shift was compared for Sn.", "limits": "There is no silicon channel, gate metal or fixed charge, and the layer was put at the interface by hand. The potentials have no explicit long-range electrostatics. PET-MAD's energies favour large dipoles more than r²SCAN's do, so it probably exaggerates differences between layers. The slab's free faces can set its gap. The melt's height is fixed by an assumed volume for each oxide, which the added thickness mostly repeats.", "note": "This is one small glass. Its step scatters from glass to glass by 0.6 to 1.2 V, depending on the layer, so only the mean of many is a prediction. A state's shares are as the DFT code divides it among the atoms, and another division would give other shares.", "zero_of_the_shifts": "The blank only adds HfO₂ to HfO₂, which should shift nothing, yet its vacuum step lies 0.21 ± 0.05 V from that of the stack with no layer, for an unknown cause. So the zero of these shifts is unsure by about that much, and those from the blank were mostly more negative than the measured ones.", "threshold_shift_of_all_cells_V": {"mean": -0.306, "standard_error": 0.077, "cells": 124, "mean_from_the_stack_with_no_layer": -0.094}, "r2SCAN": {"vacuum_step_hafnia_less_silica_eV": -1.278, "slab_gap_eV": 3.877, "highest_filled_state_shares": {"O": 0.95, "Si": 0.0, "Hf": 0.04, "Li": 0.0, "Sn": 0.0}, "lowest_empty_state_shares": {"O": 0.6, "Si": 0.05, "Hf": 0.03, "Li": 0.0, "Sn": 0.32}, "threshold_shift_V": -0.144, "largest_force_left_eV_per_angstrom": 0.051, "dopants": {"Li": {"effective_coordination_number": 3.21, "oxygen_bond_angstrom": 1.967, "share_of_its_oxygens_on_Si": 0.43, "share_of_its_oxygens_on_Hf": 0.71}, "Sn": {"effective_coordination_number": 4.71, "oxygen_bond_angstrom": 2.005, "share_of_its_oxygens_on_Si": 0.75, "share_of_its_oxygens_on_Hf": 0.38}}, "Si_O_Si_bridges": 40, "oxygens_on_one_Si": 16, "O_O_bonds": 0}, "HSE06_on_that_structure": {"vacuum_step_hafnia_less_silica_eV": -1.381, "slab_gap_eV": 5.037}, "structure_from_the_learned_potentials": {"cell_angstrom": [10.5, 10.5, 27.0], "elements": "O Si Si Si O O O Si O O O O O O O Si O O Si Si O O Si O O Si O O Si O Si O Si O Si O O O Si O O O O O Si Si O O O Si O O O O Si O O Si O O O O O Si O Si O Si Si Si O O O O Hf O O O Hf Hf O Hf O Hf Hf O O Hf O O O O Hf O O O O Hf Hf O O O Hf O O Hf O O O O Hf O Hf Hf O O Hf Hf Hf O O O O O O O O O Hf O O Hf Hf Hf Hf O O O O Hf O O O O O Li O Li O Sn O O Sn", "tags": "000101011001010100111011011100010111100000010000100101010111101011000101121212111112222212121112122222221121222112121211212212111121221211222111111111111", "positions_angstrom": [[7.743, 0.365, 5.36], [9.655, 6.299, 7.979], [7.18, 1.645, 6.235], [8.329, 6.84, 10.818], [1.966, 5.513, 5.562], [2.662, 3.777, 9.517], [10.245, 7.582, 7.194], [2.428, 9.199, 10.097], [2.303, 0.241, 10.581], [6.762, 8.245, 5.166], [7.498, 1.3, 7.813], [10.213, 10.31, 10.304], [8.402, 5.485, 7.328], [2.116, 7.906, 15.38], [0.429, 5.288, 7.9], [9.277, 3.128, 14.028], [3.124, 0.401, 6.587], [3.268, 7.054, 7.324], [10.359, 9.097, 11.426], [3.246, 4.305, 10.927], [7.86, 5.389, 11.285], [9.973, 4.476, 5.609], [4.1, 6.891, 10.865], [4.762, 6.723, 12.307], [5.882, 6.712, 7.153], [1.733, 6.419, 14.949], [7.039, 7.83, 10.894], [7.004, 10.194, 9.937], [1.796, 0.036, 7.456], [5.55, 1.588, 6.036], [4.544, 6.226, 7.911], [1.219, 8.336, 10.805], [3.195, 3.532, 8.003], [9.113, 6.746, 9.407], [1.414, 2.514, 12.625], [2.068, 1.453, 13.631], [0.735, 6.773, 13.73], [1.057, 1.199, 8.351], [6.973, 10.341, 8.362], [4.412, 6.795, 5.026], [4.245, 4.676, 7.529], [9.366, 8.758, 5.174], [4.045, 2.17, 8.112], [4.842, 4.246, 10.991], [7.913, 9.271, 5.755], [8.308, 4.665, 5.931], [7.144, 5.593, 5.127], [2.264, 9.379, 8.502], [2.522, 3.617, 12.187], [2.872, 6.86, 5.747], [5.365, 10.351, 8.004], [4.826, 6.456, 9.477], [7.734, 9.245, 7.403], [3.75, 8.448, 10.575], [6.051, 6.814, 5.541], [0.699, 2.086, 11.18], [7.751, 3.126, 5.905], [6.909, 9.378, 11.324], [0.242, 9.651, 12.887], [3.818, 7.702, 17.579], [5.662, 8.077, 14.456], [1.903, 3.441, 6.991], [9.463, 7.717, 11.649], [0.908, 4.65, 6.468], [2.763, 5.91, 10.983], [5.423, 9.592, 13.956], [0.64, 10.018, 6.485], [0.274, 8.526, 5.994], [4.538, 0.976, 7.154], [0.912, 0.937, 10.039], [1.712, 7.989, 5.356], [5.645, 9.652, 12.31], [6.513, 9.409, 16.645], [2.301, 5.872, 20.152], [10.374, 2.292, 17.838], [10.274, 2.376, 19.946], [8.454, 6.203, 17.086], [2.302, 9.372, 20.155], [4.982, 2.431, 17.705], [4.882, 6.084, 17.922], [6.534, 2.502, 16.344], [10.197, 5.777, 17.824], [1.174, 10.162, 15.966], [3.767, 9.371, 21.553], [6.432, 0.628, 20.451], [7.547, 2.379, 20.153], [5.019, 5.877, 19.969], [6.432, 7.626, 20.451], [8.757, 4.234, 15.032], [5.062, 0.625, 21.925], [0.943, 5.577, 16.141], [7.878, 4.128, 21.97], [0.044, 9.522, 17.634], [6.242, 4.173, 18.297], [1.042, 4.112, 18.273], [7.544, 9.377, 20.156], [8.185, 9.99, 12.156], [3.767, 2.37, 21.553], [9.024, 2.376, 21.534], [10.316, 7.626, 21.9], [7.876, 0.629, 21.968], [10.272, 5.875, 19.946], [3.766, 5.871, 21.551], [5.019, 9.376, 19.97], [0.57, 7.619, 18.231], [2.754, 0.892, 15.449], [2.619, 7.62, 21.969], [6.17, 4.764, 13.748], [2.619, 4.121, 21.969], [5.062, 7.622, 21.926], [1.187, 0.621, 20.434], [5.81, 5.765, 16.155], [0.445, 8.782, 14.633], [1.187, 4.121, 20.431], [3.748, 2.652, 15.946], [2.619, 0.621, 21.974], [7.473, 4.483, 16.561], [9.024, 5.875, 21.533], [2.337, 4.01, 16.513], [3.722, 4.298, 17.884], [10.318, 4.123, 21.902], [1.167, 2.407, 16.29], [10.315, 0.626, 21.901], [5.062, 4.125, 21.927], [9.536, 8.726, 16.026], [5.02, 2.378, 19.97], [6.27, 0.808, 18.29], [8.808, 1.612, 14.619], [4.949, 9.328, 17.855], [6.242, 7.56, 18.409], [2.302, 2.37, 20.155], [5.001, 6.219, 14.231], [1.186, 7.622, 20.431], [9.023, 9.375, 21.533], [7.382, 0.656, 16.425], [7.546, 5.876, 20.154], [3.078, 5.456, 14.875], [9.045, 3.801, 17.709], [7.877, 7.626, 21.968], [6.432, 4.127, 20.452], [10.272, 9.376, 19.946], [0.31, 3.307, 13.551], [1.026, 0.637, 18.394], [8.423, 3.058, 12.616], [3.906, 0.514, 17.295], [1.086, 6.618, 11.829], [9.13, 0.645, 17.43], [7.481, 7.78, 16.794], [4.045, 10.191, 14.512], [6.567, 4.019, 11.979], [6.617, 0.164, 14.464], [6.142, 2.07, 12.009], [7.579, 1.183, 12.993]]}, "structure_after_r2SCAN": {"cell_angstrom": [10.5, 10.5, 27.0], "elements": "O Si Si Si O O O Si O O O O O O O Si O O Si Si O O Si O O Si O O Si O Si O Si O Si O O O Si O O O O O Si Si O O O Si O O O O Si O O Si O O O O O Si O Si O Si Si Si O O O O Hf O O O Hf Hf O Hf O Hf Hf O O Hf O O O O Hf O O O O Hf Hf O O O Hf O O Hf O O O O Hf O Hf Hf O O Hf Hf Hf O O O O O O O O O Hf O O Hf Hf Hf Hf O O O O Hf O O O O O Li O Li O Sn O O Sn", "tags": "000101011001010100111011011100010111100000010000100101010111101011000101121212111112222212121112122222221121222112121211212212111121221211222111111111111", "positions_angstrom": [[7.743, 0.365, 5.36], [9.655, 6.299, 7.979], [7.18, 1.645, 6.235], [8.433, 6.897, 10.815], [1.966, 5.513, 5.562], [2.721, 3.835, 9.521], [10.245, 7.582, 7.194], [2.466, 9.225, 10.096], [2.39, 0.277, 10.548], [6.762, 8.245, 5.166], [7.498, 1.3, 7.813], [10.281, 10.37, 10.298], [8.402, 5.485, 7.328], [2.702, 8.062, 15.091], [0.429, 5.288, 7.9], [9.572, 3.262, 13.894], [3.124, 0.401, 6.587], [3.268, 7.054, 7.324], [10.38, 9.173, 11.451], [3.42, 4.33, 10.896], [7.983, 5.434, 11.232], [9.973, 4.476, 5.609], [4.195, 6.948, 10.87], [4.955, 6.837, 12.264], [5.882, 6.712, 7.153], [2.166, 6.593, 14.775], [7.149, 7.891, 10.851], [7.074, 10.266, 9.925], [1.796, 0.036, 7.456], [5.55, 1.588, 6.036], [4.544, 6.226, 7.911], [1.253, 8.4, 10.825], [3.195, 3.532, 8.003], [9.188, 6.805, 9.399], [1.669, 2.502, 12.589], [2.318, 1.437, 13.601], [1.054, 6.958, 13.665], [1.057, 1.199, 8.351], [6.973, 10.341, 8.362], [4.412, 6.795, 5.026], [4.245, 4.676, 7.529], [9.366, 8.758, 5.174], [4.045, 2.17, 8.112], [5.02, 4.287, 10.872], [7.913, 9.271, 5.755], [8.308, 4.665, 5.931], [7.144, 5.593, 5.127], [2.264, 9.379, 8.502], [2.827, 3.538, 12.152], [2.872, 6.86, 5.747], [5.365, 10.351, 8.004], [4.853, 6.506, 9.456], [7.734, 9.245, 7.403], [3.789, 8.488, 10.588], [6.051, 6.814, 5.541], [0.847, 2.116, 11.187], [7.751, 3.126, 5.905], [7.054, 9.432, 11.288], [0.347, 9.775, 12.872], [4.35, 7.983, 17.467], [6.098, 8.232, 14.37], [1.903, 3.441, 6.991], [9.552, 7.744, 11.672], [0.908, 4.65, 6.468], [2.904, 5.919, 11.052], [5.792, 9.749, 13.938], [0.64, 10.018, 6.485], [0.274, 8.526, 5.994], [4.538, 0.976, 7.154], [0.988, 0.968, 10.035], [1.712, 7.989, 5.356], [5.844, 9.79, 12.285], [7.038, 9.675, 16.515], [2.86, 6.16, 20.036], [10.891, 2.556, 17.734], [10.833, 2.664, 19.829], [8.986, 6.469, 16.957], [2.86, 9.66, 20.038], [5.498, 2.689, 17.593], [5.418, 6.375, 17.814], [7.032, 2.762, 16.244], [10.722, 6.051, 17.714], [1.731, 10.296, 15.944], [4.326, 9.659, 21.436], [6.99, 0.916, 20.334], [8.106, 2.667, 20.037], [5.578, 6.165, 19.852], [6.99, 7.914, 20.334], [9.079, 4.418, 14.847], [5.621, 0.913, 21.809], [1.429, 5.829, 16.043], [8.436, 4.416, 21.853], [0.554, 9.787, 17.56], [6.787, 4.454, 18.198], [1.579, 4.378, 18.161], [8.103, 9.665, 20.039], [8.407, 10.006, 12.043], [4.326, 2.658, 21.436], [9.583, 2.664, 21.417], [10.875, 7.914, 21.784], [8.435, 0.917, 21.852], [10.831, 6.163, 19.829], [4.325, 6.159, 21.434], [5.578, 9.664, 19.853], [1.115, 7.885, 18.122], [3.204, 1.132, 15.426], [3.178, 7.908, 21.852], [6.384, 4.836, 13.635], [3.178, 4.409, 21.852], [5.621, 7.91, 21.809], [1.746, 0.909, 20.317], [6.298, 5.994, 16.034], [0.937, 8.994, 14.564], [1.746, 4.409, 20.314], [4.239, 2.885, 15.848], [3.178, 0.908, 21.857], [7.98, 4.755, 16.483], [9.583, 6.163, 21.416], [2.852, 4.266, 16.414], [4.263, 4.581, 17.754], [10.876, 4.411, 21.785], [1.676, 2.651, 16.181], [10.874, 0.914, 21.784], [5.621, 4.412, 21.81], [10.053, 8.945, 15.96], [5.579, 2.666, 19.853], [6.809, 1.07, 18.174], [9.144, 1.748, 14.505], [5.493, 9.603, 17.744], [6.786, 7.843, 18.285], [2.861, 2.658, 20.038], [5.368, 6.38, 14.161], [1.745, 7.91, 20.314], [9.582, 9.663, 21.417], [7.894, 0.924, 16.28], [8.105, 6.164, 20.037], [3.471, 5.567, 14.71], [9.588, 4.076, 17.563], [8.436, 7.914, 21.851], [6.99, 4.415, 20.335], [10.831, 9.664, 19.829], [0.615, 3.391, 13.473], [1.547, 0.917, 18.282], [8.707, 3.146, 12.491], [4.416, 0.799, 17.256], [1.181, 6.69, 11.783], [9.649, 0.93, 17.286], [8.048, 8.064, 16.595], [4.457, 10.366, 14.557], [6.723, 4.058, 11.885], [6.991, 0.351, 14.345], [6.431, 2.109, 11.881], [7.927, 1.278, 12.834]]}, "run_times": ["melt and quench of 2 cells with the learned potential PET-MAD, 64 runs (153 atoms): 2,410 to 6,810 s each on 4 vCPUs (AMD EPYC, Intel Xeon).", "r²SCAN relaxation, 128 runs (153 atoms): 100 to 807 s each on 16 vCPUs (AMD EPYC, Intel Xeon).", "HSE06 single point, 4 runs (153 atoms): 536 to 932 s each on 16 vCPUs (AMD EPYC, Intel Xeon)."]}